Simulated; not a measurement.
{"formula": "C24H36N2O4S2", "space_group": "P-1", "property": "orbital make-up of the electronic states", "method": {"name": "r²SCAN+rVV10, with Löwdin's projections of the states", "program": "our DFT code", "known_error": "In our tests on 61 crystals, our DFT code and VASP agreed within 0.05 eV on a centre and 1 point on a share nine times in ten, but another choice of orbitals often changes a share by 10 to 60% of itself, and typically moves a centre by 0.1 eV, or by 0.3 for an early metal's d and 0.7 for a metal's p."}, "notes": ["Our DFT code projects the states on free atoms' orbitals, made orthogonal by Löwdin's method, and our own script averages over energy, so counts and shares are approximate.", "A shell's centre is the mean energy of the middle 80% of its filled states, over all its element's atoms, and its marks are the means around their 10% and 90% points. Its count includes its share of the bonds, so a formally empty shell has one too.", "Energies are from the valence-band top, and states are counted down to −12 eV. A shell may have gaps between its marks, so its centre is a mean and needn't be a level. Weight in a distant band can pull a mark far out, and the centre too.", "The shares of the highest filled and the lowest empty state are means over any states that are degenerate with them. Those within 0.3 eV can differ, since a flatter band nearby can outweigh that state.", "The rest of the states lies in shells that aren't named, such as most elements' outer s, or in no orbital, as between the atoms.", "The remaining notes are on the crystal's structure and ground state.", "In a crystal of molecules, the gap in r²SCAN+rVV10 was typically 35 to 45% narrower than by G₀W₀ in our tests."], "caution": "Some of these results are doubtful; see the notes after them.", "structure": {"cell": {"a": 5.056, "b": 9.71, "c": 12.455, "alpha": 96.56, "beta": 99.38, "gamma": 97.5}, "sites": [["C", "2i", -0.0724, 0.219, 0.031], ["C", "2i", -0.0011, 0.1594, 0.1265], ["C", "2i", 0.1171, 0.1842, 0.5414], ["C", "2i", 0.0955, 0.3371, 0.0132], ["C", "2i", 0.3254, 0.8421, 0.0497], ["C", "2i", 0.23, 0.2159, 0.2031], ["C", "2i", 0.3248, 0.3961, 0.0899], ["C", "2i", 0.4135, 0.2035, 0.5965], ["C", "2i", 0.4108, 0.4925, 0.4432], ["C", "2i", 0.3921, 0.3351, 0.1844], ["C", "2i", 0.4768, 0.075, 0.6501], ["C", "2i", 0.4859, 0.3332, 0.6838], ["H", "2i", -0.0133, 0.1509, 0.5985], ["H", "2i", 0.1307, 0.9321, 0.8585], ["H", "2i", 0.0747, 0.1042, 0.4693], ["H", "2i", 0.0583, 0.2805, 0.5148], ["H", "2i", 0.0449, 0.3848, 0.9392], ["H", "2i", 0.3707, 0.7733, 0.1112], ["H", "2i", 0.3056, 0.9441, 0.0924], ["H", "2i", 0.2488, 0.5562, 0.4461], ["H", "2i", 0.2849, 0.169, 0.2768], ["H", "2i", 0.2993, 0.6544, 0.2779], ["H", "2i", 0.3131, 0.384, 0.4178], ["H", "2i", 0.3139, 0.9109, 0.3058], ["H", "2i", 0.4988, 0.8582, 0.0079], ["H", "2i", 0.3436, 0.0541, 0.7093], ["H", "2i", 0.3616, 0.3199, 0.7469], ["H", "2i", 0.4438, 0.9812, 0.5892], ["H", "2i", 0.4527, 0.4892, 0.0772], ["H", "2i", 0.5415, 0.2179, 0.5342], ["O", "2i", 0.1309, 0.5134, 0.771], ["O", "2i", 0.2527, 0.6865, 0.646], ["N", "2i", 0.4295, 0.4613, 0.638], ["S", "2i", 0.3263, 0.5837, 0.7155]], "relaxed_in": "r²SCAN+rVV10", "starting_structure": "a measured one from the Crystallography Open Database"}, "values": {"filled_shells": {"C 2p": {"electrons_per_atom": 3.0, "centre_eV": -4.47, "lower_mark_eV": -8.6, "upper_mark_eV": -1.4}, "H 1s": {"electrons_per_atom": 0.7, "centre_eV": -4.95, "lower_mark_eV": -9.9, "upper_mark_eV": -2.3}, "O 2p": {"electrons_per_atom": 4.8, "centre_eV": -3.22, "lower_mark_eV": -6.7, "upper_mark_eV": -1.7}, "N 2p": {"electrons_per_atom": 3.5, "centre_eV": -4.0, "lower_mark_eV": -9.6, "upper_mark_eV": -0.1}, "S 3p": {"electrons_per_atom": 1.5, "centre_eV": -6.97, "lower_mark_eV": -10.3, "upper_mark_eV": -3.8}}, "shares_within_0.3_eV_of_the_valence_band_top_percent": {"N 2p": 47, "C 2p": 34, "H 1s": 9, "O 2p": 3, "S 3p": 1, "the rest": 5}, "shares_within_0.3_eV_of_the_conduction_band_bottom_percent": {"C 2p": 81, "H 1s": 4, "S 3p": 3, "N 2p": 3, "O 2p": 2, "the rest": 8}, "shares_of_the_highest_filled_state_percent": {"N 2p": 48, "C 2p": 36, "H 1s": 9, "O 2p": 1, "S 3p": 1, "the rest": 5}, "shares_of_the_lowest_empty_state_percent": {"C 2p": 82, "H 1s": 4, "S 3p": 2, "O 2p": 2, "N 2p": 1, "the rest": 9}}, "ground_state": {"method": "r²SCAN+rVV10", "program": "our DFT code", "energy_above_hull_meV_per_atom": 152, "magnetic_order": "none"}, "notes_on_the_results": {"notes": ["What a shell has below the lowest energy that is counted, as in the 2s bands of N, O and F, is left out, so its count can be short. That limit may run through a band here, so the marks and centres of S 3p may depend on it.", "The remaining notes are on the crystal's structure and ground state.", "The crystal's relaxation moved far from the starting structure.", "Its volume ends 10% smaller than in the measured structure from which it began. The calculation leaves out thermal and zero-point expansion."]}, "run_times": {"this_property": ["Our DFT code, r²SCAN+rVV10 single point with density of states (68 atoms, 45 k-points, 330-point k-mesh for the density of states): 1.9 min on 16 vCPUs (AMD EPYC)."]}}